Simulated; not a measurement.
{"formula": "Sc2PuBr6", "space_group": "C2/m", "property": "a calculation that gave no result", "of": {"calculation": "a fit to the energies of spin orders", "settings": {"transition": "Néel"}}, "method": {"name": "a fit to the energies of spin orders, for the crystal as relaxed in r²SCAN+rVV10", "program": "The DFT code for the ground state"}, "notes": ["The remaining notes are on the crystal's structure and ground state.", "A partly filled 5f shell has several states in r²SCAN, and a calculation can end in one that is up to 0.1 eV per atom above the lowest, with another gap and another ranking of the magnetic orders.", "r²SCAN puts the filled 5f levels of plutonium too high and the empty ones too low, so the real gap may be much wider than r²SCAN's, as it was by 1.5 to 2 eV in our tests of three dioxides.", "r²SCAN+rVV10 can choose the wrong magnetic order, or give one to a crystal that really has none."], "caution": "The crystal's structure or ground state is in some doubt; see the notes after the results.", "structure": {"cell": {"a": 15.254, "b": 3.747, "c": 9.508, "beta": 111.67}, "sites": [["Sc", "4i", 0.3484, 0, 0.6948], ["Pu", "2a", 0, 0, 0], ["Br", "4i", 0.0263, 0, 0.3252], ["Br", "4i", 0.2929, 0, 0.3726], ["Br", "4i", 0.3457, 0, 0.9758]], "relaxed_in": "r²SCAN+rVV10", "starting_structure": "a calculated one from the Alexandria database"}, "ground_state": {"method": "r²SCAN+rVV10", "program": "dft", "energy_above_hull_meV_per_atom": 20, "magnetic_order": "antiferromagnetic", "kind_of_order_is_decided_in_this_method": false}, "notes_on_the_results": {"notes": ["The calculation in r²SCAN+rVV10 gave no ordering temperature. The couplings were to be fitted to the energies of collinear orders. 16 runs were made, in cells of up to 18 atoms, of which 9 are left out, for moments that changed their sizes or directions. The k-meshes have 36 to 81 points. That leaves too few to fix the couplings, so there are no values. Spins that turn over or change size with their order don't follow a Heisenberg model.", "The remaining notes are on the crystal's structure and ground state.", "The ground state's moments on plutonium are the spins alone, without the orbital moments that spin–orbit coupling brings. The real moments on plutonium, and their order, may be quite different, or they may vanish.", "The magnetic order is undecided, since the lowest states are too close to rank with confidence.", "The gap depends on the order: in r²SCAN+rVV10 and on the same k-points, another state, with a net moment of 8.0 μB per formula unit, has a gap that is 0.13 eV narrower."]}, "run_times": {"this_calculation": ["r²SCAN+rVV10 single point, 13 runs (18 atoms, spin-polarised): from 35 s (36 k-points) to 8.6 min (45 k-points) on 16 vCPUs (Intel Xeon), summing to 28 min.", "r²SCAN+rVV10 single point, 3 runs (9 atoms, 81 k-points, spin-polarised): 2.1 to 3.6 min each on 4 vCPUs (Intel Xeon), summing to 8.2 min.", "Together these used 8.1 vCPU-hours."]}}